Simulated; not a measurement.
{"formula": "ScWN3", "space_group": "P2_1/m", "property": "point defect", "of": {"defect": "C on N's site", "site": ["N", "2e", 0.6291, 0.25, 0.1129]}, "method": {"name": "HSE06 supercell at one k-point, with the atoms held where r²SCAN left them after a search in PBEsol, and corrected for its size", "program": "VASP 6.6.1, with our DFT code for the band gap and the permittivities, and pydefect 0.10.1 for the correction"}, "notes": ["VASP then ran HSE06 on six of the defect's structures and on the perfect cell, with the atoms held. Those are the states that were stable in r²SCAN or might become so, and the hybrid hasn't tested any other charge. The valence-band top is the perfect cell's highest level, moved by r²SCAN's step from its k-point to the true top, and the gap of 2.6 eV is HSE06's by our DFT code. These values leave out spin–orbit coupling, which hardly changes the ground state's gap.", "Only the nearest neighbours are listed, so longer bonds may be left out.", "The remaining notes are on the crystal's structure and ground state.", "The gap in r²SCAN is typically 20 to 30% too narrow, by our tests."], "caution": "Some of these results are doubtful; see the notes after them.", "values": {"host_band_gap_eV": 2.58, "stable_charges": [3, 2, 1, 0, -1], "transition_levels": [{"charges": "+3/+2", "above_valence_band_eV": 0.29, "below_conduction_band_eV": 2.3}, {"charges": "+2/+1", "above_valence_band_eV": 0.7, "below_conduction_band_eV": 1.88}, {"charges": "+1/0", "above_valence_band_eV": 0.9, "below_conduction_band_eV": 1.68}, {"charges": "0/-1", "above_valence_band_eV": 0.93, "below_conduction_band_eV": 1.66}]}, "structure": {"cell": {"a": 5.319, "b": 3.466, "c": 7.907, "beta": 107.91}, "sites": [["Sc", "2e", 0.0291, 0.25, 0.3276], ["W", "2e", 0.4823, 0.25, 0.8165], ["N", "2e", 0.2062, 0.25, 0.606], ["N", "2e", 0.6291, 0.25, 0.1129], ["N", "2e", 0.783, 0.25, 0.759]], "relaxed_in": "r²SCAN", "starting_structure": "a calculated one from the Open Quantum Materials Database"}, "ground_state": {"method": "r²SCAN", "program": "our DFT code", "energy_above_hull_meV_per_atom": 4, "magnetic_order": "none"}, "notes_on_the_results": {"notes": ["Charges from +3 to −1 were calculated, in a supercell of 80 atoms whose images lie 10.6 Å apart. There, at one mean-value k-point, away from Γ, VASP relaxed 17 defect structures with PBEsol, and then, with r²SCAN, the best at each charge that the defect held. A relaxation stops, often at its first step in the second functional, once it is predicted to gain under 4 meV more in the first or 8 meV in the second, and that gain is counted. One that runs out of steps may have up to 50 meV left. The size correction (after Kumagai and Oba) uses a static permittivity of 14 to 24 by axis. Of three sites it is on the one that is lowest at a charge of −1, by 0.66 and 0.69 eV in PBEsol. Its other charges were started only there, and on another site its levels may differ.", "As the Fermi level rises through the gap, the defect's charge goes from +3 to +2, then +1, then 0, then −1. (+3/+2) lies 0.29 eV above the valence-band top and 2.30 eV below the conduction-band bottom. (+2/+1) lies 0.70 eV above the valence-band top and 1.88 eV below the conduction-band bottom. (+1/0) lies 0.90 eV above the valence-band top and 1.68 eV below the conduction-band bottom. (0/−1) lies 0.93 eV above the valence-band top and 1.66 eV below the conduction-band bottom.", "Counting from the valence-band top, the study from r²SCAN's energies, in the same gap, has (+3/+2) at 0.34 eV; (+2/0) at 0.70 eV; (0/−1) at 0.99 eV.", "At a charge of −1, it has 3 W at 1.98 to 2.17 Å and 1 Sc at 2.27 Å, where N had 3 W at 1.97 to 2.23 Å and 1 Sc at 2.28 Å. At a charge of 0, with one unpaired electron, it has 3 W at 1.99 to 2.27 Å and 1 Sc at 2.32 Å, where N had 3 W at 1.97 to 2.23 Å and 1 Sc at 2.28 Å. At a charge of +1, it has 1 N at 1.61 Å and 3 W at 1.97 to 2.21 Å, where N had 3 W at 1.97 to 2.23 Å and 1 Sc at 2.28 Å (of which 1 Sc is now 2.65 Å away), and lies 0.5 Å off the site. At a charge of +2, with one unpaired electron and 55% of the atoms' spin on one C and one N, it has 1 N at 1.45 Å and 2 W at 1.99 to 2.22 Å, where N had 3 W at 1.97 to 2.23 Å and 1 Sc at 2.28 Å (of which 1 Sc is now 2.88 Å away and 1 W is now 2.20 Å away), and lies 0.6 Å off the site. At a charge of +3, it has 1 N at 1.36 Å and 2 W at 2.00 to 2.27 Å, where N had 3 W at 1.97 to 2.23 Å and 1 Sc at 2.28 Å (of which 1 Sc is now 3.09 Å away and 1 W is now 2.25 Å away), and lies 0.7 Å off the site.", "At a charge of +3, HSE06 leaves a force of 1.4 eV/Å, net of any in the perfect cell, on an atom, so that state might gain up to some tenths of an eV by relaxing.", "That near the valence-band top, and at so high a charge, (+3/+2) may not lie in the gap at all, given the error of the correction for the cell's size.", "The charges +1 and 0 are stable by 0.10 eV at most, which is within this method's error, so they may not all be stable. HSE06 often makes so wide a gap too narrow, by a few tenths of an eV or, in the widest, by over 2 eV, so levels may lie further from one edge or both than is given, and one just inside the true gap may be missed."], "on_the_method": {"known_error": "Only two deep acceptors' levels were checked, which were 0.06 and 0.13 eV deeper than measured."}}, "run_times": {"this_property": ["Our DFT code, r²SCAN single point (10 atoms, 72 k-points): 7 s on 4 vCPUs (AMD EPYC).", "Our DFT code, HSE06 single point with band energies (10 atoms, 72 k-points, bands at 4 k-points): 72 s on 16 vCPUs (AMD EPYC).", "Our DFT code, r²SCAN single point with band energies (10 atoms, 150 k-points, bands at 4 k-points): 8 s on 4 vCPUs (AMD EPYC).", "Our DFT code, r²SCAN DFPT Γ-point phonons, permittivity and Born charges with their ground state (10 atoms, 120 k-points, further k-points of its own for the field's response): 31 s on 16 vCPUs (AMD EPYC).", "pydefect, finite-size charge corrections, 28 runs: 2 to 5 s each on 4 vCPUs, summing to 79 s.", "Its runs, timed or not, include those on the perfect crystal, and the semilocal search for the defect's structures."]}}